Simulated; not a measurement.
{"formula": "Nb2VW3Mo6", "space_group": "Immm", "property": "electric field gradients and quadrupole couplings", "method": {"name": "r²SCAN", "program": "dft", "known_error": "In our tests on 74 crystals, 83 quadrupole couplings of various elements lay typically 10% from the measured ones, and within 25% four times in five, though small ones can be far off."}, "notes": ["The gradients are for atoms at rest. Vzz is the tensor's principal value of largest size. A coupling is the size of eQVzz/h, for the isotope's tabulated quadrupole moment Q (Stone, IAEA, INDC(NDS)-0833, 2021). A site's number counts its element's sites in the structure's order.", "Spin–orbit coupling is left out, which can move the gradients at and beside W. In our tests it moved some heavy elements' by next to nothing, and Bi's in Bi₂Se₃ by over half.", "We haven't compared a gradient at W1 and W2 with measurement, so the known error doesn't cover it."], "caution": "Some of these results are doubtful; see the notes after them.", "structure": {"cell": {"a": 4.483, "b": 8.942, "c": 9.482}, "sites": [["Nb", "4i", 0, 0, 0.3316], ["V", "2a", 0, 0, 0], ["W", "2d", 0.5, 0, 0.5], ["W", "4j", 0.5, 0, 0.1629], ["Mo", "4h", 0, 0.2543, 0.5], ["Mo", "8l", 0, 0.2498, 0.1653]], "relaxed_in": "r²SCAN", "starting_structure": "a calculated one from the Alexandria database"}, "values": {"sites": {"Nb": {"Vzz_1e21_V_per_m2": 1.64, "asymmetry": 0.49, "Vzz_axis": "along b", "isotope": "93Nb", "quadrupole_coupling_size_MHz": 12.7, "highest_NQR_line_MHz": 2.08}, "V": {"Vzz_1e21_V_per_m2": 1.15, "asymmetry": 0.16, "isotope": "51V", "quadrupole_coupling_size_MHz": 1.45, "highest_NQR_line_MHz": 0.31}, "W1": {"Vzz_1e21_V_per_m2": 4.91, "asymmetry": 0.66}, "W2": {"Vzz_1e21_V_per_m2": 4.44, "asymmetry": 0.01}, "Mo1": {"Vzz_1e21_V_per_m2": null}, "Mo2": {"Vzz_1e21_V_per_m2": 1.09, "asymmetry": 0.01, "isotope": "95Mo", "quadrupole_coupling_size_MHz": 0.582, "highest_NQR_line_MHz": 0.175}}}, "ground_state": {"method": "r²SCAN", "program": "dft", "energy_above_hull_meV_per_atom": 39, "magnetic_order": "none"}, "notes_on_the_results": {"notes": ["In 10²¹ V/m², Vzz comes out as +0.3 (asymmetry 0.70) at Mo1. That isn't given as a value, since it changes much with the k-points.", "At Nb, a coarser mesh of k-points changes the gradient by 14%.", "By Löwdin's projections, Nb's d orbitals hold 4.36 electrons, and dxy + dx²−y² − (dxz + dyz)/2 − dz² is +0.05, with z along the axis of Vzz. These counts move charge from anions to cations, so they compare only between sites with like neighbours, and to about 0.03 electron. A positive imbalance makes Vzz more positive, but uneven p orbitals, which aren't counted, often outweigh it.", "At V, W1, W2 and Mo2, a coarser mesh of k-points may change the gradient by up to a quarter, or by 0.04 × 10²¹ V/m² where it is small."]}, "run_times": {"this_property": ["r²SCAN single point with electric field gradients, 2 runs (12 atoms): 13 s (540 k-points) and 17 s (1,029 k-points) on 16 vCPUs (AMD EPYC).", "r²SCAN single point (12 atoms, 540 k-points): 16 s on 16 vCPUs (AMD EPYC).", "Together these used 12 vCPU-minutes."]}}